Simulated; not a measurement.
{"formula": "Ba2MnNbO6", "space_group": "I4/mmm", "property": "lattice thermal conductivity", "of": {"temperature_K": 300}, "method": {"name": "the phonons' Boltzmann equation with three-phonon, four-phonon and isotope scattering but none by spins, and wave-like tunnelling between branches, on forces from r²SCAN+U", "program": "The DFT code, phono3py 4.13 and FourPhonon 1.3, with our own scripts for the force constants", "known_error": "In our test of r²SCAN near 300 K on 44 crystals that are bonded in three dimensions, it lay typically 13% above single crystals' measured values and 50% above polycrystals', and one in ten was off by a factor of 2. None of those was a metal or a magnet, or held hydrogen."}, "notes": ["The crystal is taken as perfectly ordered, and any mixing of its elements on one kind of site, as in a solid solution, would usually lower the conductivity, and greatly if their masses differ widely.", "The conductivity is a mean over directions, for the perfect lattice as it is at 0 K, whether or not that survives to this temperature.", "The force constants were fitted to the forces in 44 randomly displaced supercells, with Born charges found by perturbation theory with PBEsol+U, on the crystal as relaxed in that, with a U of 3.9 eV on Mn.", "The strongest bonds set the cubic forces' share, which says little of a loosely held atom.", "The carriers' medians are weighted by the heat that each mode carries, and that of the free path needn't be the product of the other two. These medians follow whichever modes still carry the heat, so more scattering can raise them.", "Branches are counted from the lowest at each wavevector.", "The phonons' mesh has 810 wavevectors, and a listed mode's share of the heat is that of all its equivalent wavevectors together. The modes nearest Γ also stand for the longer waves that the mesh misses, so their shares, and those of the lowest frequencies, depend on the mesh.", "Tunnelling between branches is in the conductivity, and is left out of the shares of the heat and of the medians.", "The heat capacity and the diffusivity too are the vibrations' alone.", "Wavevectors q are in the reciprocal axes of the conventional cell.", "The remaining notes are on the crystal's structure and ground state.", "In our tests on oxides, the gap in r²SCAN with a U missed measured ones by 0.5 eV on average, and was about as often too wide as too narrow.", "r²SCAN+U can choose the wrong magnetic order, or give one to a crystal that really has none."], "structure": {"cell": {"a": 5.6, "c": 8.588}, "sites": [["Ba", "4d", 0, 0.5, 0.25], ["Mn", "2a", 0, 0, 0], ["Nb", "2b", 0, 0, 0.5], ["O", "4e", 0, 0, 0.2709], ["O", "8h", 0.2458, 0.2458, 0]], "relaxed_in": "r²SCAN+U (U = 1.7 eV on Mn)", "starting_structure": "a calculated one from the Materials Project"}, "values": {"conductivity_W_per_m_K": 6.6, "conductivity_by_axis_W_per_m_K": {"a": 7.4, "b": 7.4, "c": 5.0}, "isotopically_pure_conductivity_W_per_m_K": 6.6, "conductivity_in_100_nm_grains_W_per_m_K": 4.7, "conductivity_by_axis_within_one_100_nm_grain_W_per_m_K": {"a": 5.2, "b": 5.2, "c": 3.7}, "frequency_below_which_heat_is_carried_in_100_nm_grains_cm-1": {"50%": 117, "90%": 320}, "percent_of_heat_by_the_lowest_three_branches_in_100_nm_grains": 44, "lattice_thermal_diffusivity_mm2_per_s": 2.6, "isochoric_heat_capacity_MJ_per_m3_K": 2.52, "heat_carriers": {"median_free_path_nm": 21, "median_speed_km_per_s": 3.1, "median_lifetime_ps": 7.2, "percent_of_heat_capacity_that_carries_half_the_heat": 1.2}, "frequency_below_which_heat_is_carried_cm-1": {"50%": 79, "90%": 266}, "percent_of_heat_by_frequency_cm-1": {"0 to 50": 29, "50 to 100": 30, "100 to 150": 7, "150 to 200": 15, "200 to 250": 7, "250 to 300": 2, "300 to 350": 2, "350 to 400": 3, "over 400": 3}, "percent_of_heat_by_branch": {"1": 15, "2": 22, "3": 22, "4": 2, "5": 2, "6": 3, "7 to 30": 34}, "modes_that_carry_the_most_heat": [{"branch": 3, "at": "q = (1/9, 0, 0)", "equivalent_wavevectors": 4, "frequency_cm-1": 45, "speed_km_per_s": 6.6, "lifetime_ps": 35, "percent_of_heat": 6.3}, {"branch": 2, "at": "q = (1/9, 0, 0)", "equivalent_wavevectors": 4, "frequency_cm-1": 25, "speed_km_per_s": 3.7, "lifetime_ps": 72, "percent_of_heat": 4.1}, {"branch": 3, "at": "q = (1/9, 0, 1/5)", "equivalent_wavevectors": 8, "frequency_cm-1": 62, "speed_km_per_s": 5.9, "lifetime_ps": 13, "percent_of_heat": 3.5}, {"branch": 1, "at": "q = (1/9, 0, 0)", "equivalent_wavevectors": 4, "frequency_cm-1": 24, "speed_km_per_s": 3.5, "lifetime_ps": 57, "percent_of_heat": 3.0}, {"branch": 3, "at": "q = (1/9, 1/9, 1/5)", "equivalent_wavevectors": 8, "frequency_cm-1": 74, "speed_km_per_s": 5.4, "lifetime_ps": 13, "percent_of_heat": 2.6}, {"branch": 2, "at": "q = (1/9, 0, 1/5)", "equivalent_wavevectors": 8, "frequency_cm-1": 37, "speed_km_per_s": 3.4, "lifetime_ps": 26, "percent_of_heat": 2.4}, {"branch": 3, "at": "q = (1/9, 1/9, 0)", "equivalent_wavevectors": 4, "frequency_cm-1": 61, "speed_km_per_s": 5.9, "lifetime_ps": 18, "percent_of_heat": 2.3}, {"branch": 2, "at": "q = (1/9, 1/9, 0)", "equivalent_wavevectors": 4, "frequency_cm-1": 37, "speed_km_per_s": 3.7, "lifetime_ps": 42, "percent_of_heat": 2.1}], "heat_capacity_weighted_anharmonic_linewidth_percent_of_frequency": 2.0, "cubic_forces_at_classical_thermal_displacements_percent_of_harmonic": 15, "four_phonon_percent_of_heat_carrying_phonons_scattering": 7, "tunnelling_percent_of_conductivity": 5}, "ground_state": {"method": "r²SCAN+U", "program": "dft", "energy_above_hull_meV_per_atom": 1, "magnetic_order": "antiferromagnetic"}, "notes_on_the_results": {"notes": ["The forces are those of the antiferromagnetic state that was calculated, at 0 K. Its spins or orbitals then have less symmetry than the crystal, so the fit averages the force constants over their domains, and misses the harmonic forces by 1.5%. Heat that the spins carry is left out, and so is their scattering of phonons. That scattering would lower the lattice's part, above all where the spins are disordered. In our test at 300 K, MnF₂, MnO and MnTe, and NiO and Fe₂O₃ with a U, came out at 0.7 to 1.4 times their measured conductivities, but Cr₂O₃ at 3.4 times.", "The conductivity would be 8% higher without four-phonon scattering, and 1% lower in the relaxation-time approximation.", "Our own correction for the longest sound waves, which phono3py's mesh samples poorly, gives 12% of the conductivity.", "The grains' walls are taken to scatter every phonon. The conductivity in grains includes 0.35 W/(m K) of tunnelling, which was calculated again with the walls' scattering added to the modes' widths. The values by axis within one grain include tunnelling.", "Tunnelling isn't calculated again for the mean values without four-phonon scattering and with one isotope of each element, but is held at 0.35 W/(m K).", "By the fitted force constants, the lowest optical mode at Γ is 111 cm⁻¹, moving the atoms mostly along c, with 100% of its kinetic energy on Ba; and the lowest mode of the waves that double the cell, at q = (1/2, 1/2, 0), is 82 cm⁻¹, moving the atoms mostly along c, with 84% of its kinetic energy on Ba and 16% on Nb. A mode can be low because its atoms are heavy, so these shares needn't show which atom is held most loosely.", "A separate calculation of its harmonic spectrum, by frozen waves, found no imaginary mode at its own wavevectors."]}, "run_times": {"this_property": ["Drawing of randomly displaced supercells: 2 s on 4 vCPUs (AMD EPYC).", "r²SCAN+U single point, 48 runs (spin-polarised): from 17 s (80 atoms, 4 k-points) to 89 s (100 atoms, 12 k-points) on 16 vCPUs (AMD EPYC), summing to 35 min.", "PBEsol+U single point, 5 runs (20 atoms, spin-polarised): from 9 s (32 k-points, light settings) to 21 s (150 k-points) on 4 vCPUs (AMD EPYC), summing to 69 s.", "PBEsol+U single point (20 atoms, 256 k-points, spin-polarised): 13 s on 16 vCPUs (AMD EPYC).", "PBEsol+U search for the lowest filling of the orbitals, 2 runs (20 atoms, 8 k-points, spin-polarised, light settings): 5 to 9 s each on 4 vCPUs (AMD EPYC).", "PBEsol+U relaxation (20 atoms, 72 k-points, spin-polarised, 6 steps): 14 s on 16 vCPUs (AMD EPYC).", "PBEsol+U single point with band energies, 3 runs (20 atoms, 150 k-points, spin-polarised): from 10 s (bands at 7 k-points) to 25 s (bands at 110 k-points) on 16 vCPUs (AMD EPYC), summing to 47 s.", "PBEsol+U DFPT permittivity and Born charges with their ground state (20 atoms, 96 k-points, further k-points of its own for the field's response, spin-polarised): 58 s on 16 vCPUs (AMD EPYC).", "phono3py and FourPhonon, phonon Boltzmann transport with three-phonon scattering and randomly sampled four-phonon processes, after a fit of force constants to given forces (10 atoms, 810 three-phonon q-points): 2.1 min on 16 vCPUs (AMD EPYC).", "Together these used 11 vCPU-hours."]}}